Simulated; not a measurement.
{"formula": "GaBr3", "space_group": "P2_1/c", "property": "relaxed structure and ground state", "method": {"name": "PBE", "program": "VASP 6.6.1", "in_general": "The crystal is relaxed with density functional theory in VASP, a plane-wave PAW code, using PBE, a GGA functional, with spin. DFT starts from a learned potential's guess (PET-MAD or PET-OMat) where that lies near the starting structure, and from the starting structure too where the guess goes far. A few collinear magnetic orders are tried wherever a moment survives, and the relaxation keeps the starting symmetry unless such an order lowers it. All this is at 0 K, for perfectly ordered crystals, without zero-point energy, spin–orbit coupling, a Hubbard U or long-range dispersion forces. VASP gives the energies, forces and stresses, and our own optimiser moves the atoms and the cell, with the stress corrected for the finite cutoff."}, "caution": "Some of these results are doubtful; see the notes after them.", "values": {"volume_Å3_per_atom": 44.18, "density_g_per_cm3": 2.91, "formation_energy_eV_per_atom": -0.833, "band_gap_eV": 3.4, "least_direct_gap_eV": 3.4, "magnetic_order": "none"}, "structure": {"cell": {"a": 9.582, "b": 6.461, "c": 12.039, "beta": 108.47}, "sites": [["Ga", "4e", 0.1893, 0.0101, 0.0474], ["Br", "4e", 0.005, 0.7023, 0.3974], ["Br", "4e", 0.3053, 0.2704, 0.4556], ["Br", "4e", 0.3185, 0.6964, 0.6998]], "relaxed_in": "PBE", "starting_structure": "a measured one from the Crystallography Open Database", "before_relaxation": {"space_group": "P2_1/c", "cell": {"a": 8.874, "b": 5.637, "c": 11.006, "beta": 107.81}, "sites": [["Ga", "4e", 0.2005, 0.0022, 0.0496], ["Br", "4e", 0.0014, 0.7233, 0.385], ["Br", "4e", 0.3276, 0.2485, 0.4531], ["Br", "4e", 0.3297, 0.7439, 0.7096]]}}, "measured": ["Measured at an unlisted temperature: a = 8.874 Å, b = 5.637 Å, c = 11.006 Å and β = 107.81° (Zeitschrift für Kristallographie 219, 88, 2004; COD 8103998). The relaxed volume is 34.9% larger. In the measured cell, the relaxed fractional coordinates put every atom within 0.30 Å of its measured place."], "notes_on_the_results": {"notes": ["Relaxed GaBr₃: space group P2_1/c, 16 atoms in the primitive cell, 44.18 Å³ per atom, 2.91 g/cm³", "Neighbours: Ga has 4 Br (2 at 2.29 and 2 at 2.50 Å) [GaBr₄ tetrahedron, angles 93 to 122°]. Br1 has 2 Ga at 2.50 Å (87° apart). Br2 has 1 Ga at 2.29 Å. Br3 has 1 Ga at 2.29 Å. The shortest Ga–Ga distance is 3.44 Å.", "The strongest bonds, judged by their lengths, form separate Ga₂Br₆ groups, and the shortest contact between those is Br–Br at 4.34 Å.", "Formation energy: −0.833 eV per atom, from α-Ga (space group Cmce) and solid Br₂ (space group Cmce).", "Magnetism: no moments survive from a start with parallel spins.", "Band gap (PBE): 3.40 eV, direct, at Γ. The valence bands are as high at the zone-boundary point k = (0.5, 0.5, 0), to within 0.01 eV. Here k is in the reciprocal axes of the conventional cell."], "on_the_method": {"caveats": ["Its layers, chains or molecules are all but unbound in this functional, so its volume probably depends on where the relaxation stopped."]}}, "run_times": {"this_calculation": ["VASP, PBE single point (16 atoms, 12 k-points, spin-polarised, light settings): 33 s on 32 vCPUs (AMD EPYC).", "The learned potential PET-OMat, finite-difference Hessian to precondition DFT's relaxation, 3 runs (16 atoms): 9 to 11 s each on 4 vCPUs (AMD EPYC), summing to 31 s.", "VASP, PBE relaxation, 3 runs (16 atoms): from 95 s (9 k-points, 5 steps) to 3.7 min (12 k-points, 10 steps) on 32 vCPUs, summing to 7.4 min.", "VASP, PBE single point with band energies (16 atoms, 18 k-points, bands at 65 k-points): 1.9 min on 32 vCPUs (Intel Xeon).", "Together these used 5.3 vCPU-hours."]}}